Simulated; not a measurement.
{"series": "Core levels of the products of the adsorption of HNEt2 on the metals, nitrides and oxides that meet in selective deposition", "what_changes": "the surface", "about": "These values are gathered from the members' own records, and the series may have further members that aren't given here. A pair of members is compared in the methods that have both. The methods disagree on it if two put it in opposite orders, each by more than any stated margin, and it's otherwise too close to tell if one is within that margin. Signs are counted likewise. A percentage is null where the mean size is within the margin. Agreement between methods doesn't show that they're right.", "quantities": [{"quantity": "N 1s binding energy from the clean face's vacuum level, in eV", "methods_and_checks": ["Plane-wave PAW DFT in VASP 6.6.1, as the difference of total energies with and without a core hole, corrected on a surface for the hole's periodic images. Each functional takes the same structure, which r²SCAN+rVV10 in our DFT code relaxed, mostly from a learned potential's proposal. Each element's binding energies are tied to one measured line, so the functionals' agreement on their size shows little, and it's their changes between members that test them. The runs have a frozen core, and on our test molecules r²SCAN's 2p shifts of Al, Si, P and S were on average 6 to 7% larger than all-electron PySCF's, by up to 0.6 eV, and some metals' were off by as large a share or more. A small shift whose initial- and final-state parts nearly cancel can be off by a larger one. A member with unlike atoms of an element gives the sort that its note names. Unless the quantity names an element, that atom can be of another element from one member to the next, as the one that binds comes first. Outside metals each face has its own zero, its vacuum level, so a change of binding energy between faces includes that of their potentials, and spectra wouldn't show it as it stands. Members can differ in their site and coverage, and their own records have the known errors."], "members": [{"member": "amorphous SiO₂ with 4.1 OH per nm²", "note": "1s of N in C4H12N (which has no bond to the surface), bonded to 2 H and 2 C; its sort is unchecked against measurements", "r²SCAN": 407.14, "HSE06": 407.27, "PBEsol": 407.12}, {"member": "α-cristobalite SiO₂(101) with 4.9 single silanols per nm²", "note": "1s of N in C4H12N (which has no bond to the surface), bonded to 2 H and 2 C; its sort is unchecked against measurements", "r²SCAN": 406.73, "HSE06": 406.83, "PBEsol": 406.73}], "agreement": {"margin": 0.1, "all methods": {"on_each_member's_sign": {"agree": 2, "disagree": 0}, "on_each_pair's_order": {"agree": 1, "disagree": 0}}, "HSE06 against r²SCAN": {"on_each_member's_sign": {"agree": 2, "disagree": 0}, "on_each_pair's_order": {"agree": 1, "disagree": 0}, "mean_difference": 0.115, "mean_absolute_difference_as_percent_of_the_mean_size": 0.0, "mean_absolute_difference_in_changes_between_members_as_percent_of_their_mean_size": 7.3}, "PBEsol against r²SCAN": {"on_each_member's_sign": {"agree": 2, "disagree": 0}, "on_each_pair's_order": {"agree": 1, "disagree": 0}, "mean_difference": -0.01, "mean_absolute_difference_as_percent_of_the_mean_size": 0.0, "mean_absolute_difference_in_changes_between_members_as_percent_of_their_mean_size": 4.9}}}, {"quantity": "shift from free HNEt2's N bonded to H and 2 C, in eV", "methods_and_checks": ["Plane-wave PAW DFT in VASP 6.6.1, as the difference of total energies with and without a core hole, corrected on a surface for the hole's periodic images. Each functional takes the same structure, which r²SCAN+rVV10 in our DFT code relaxed, mostly from a learned potential's proposal. Each element's binding energies are tied to one measured line, so the functionals' agreement on their size shows little, and it's their changes between members that test them. The runs have a frozen core, and on our test molecules r²SCAN's 2p shifts of Al, Si, P and S were on average 6 to 7% larger than all-electron PySCF's, by up to 0.6 eV, and some metals' were off by as large a share or more. A small shift whose initial- and final-state parts nearly cancel can be off by a larger one. A member with unlike atoms of an element gives the sort that its note names. Unless the quantity names an element, that atom can be of another element from one member to the next, as the one that binds comes first. Outside metals each face has its own zero, its vacuum level, so a change of binding energy between faces includes that of their potentials, and spectra wouldn't show it as it stands. Members can differ in their site and coverage, and their own records have the known errors."], "members": [{"member": "amorphous SiO₂ with 4.1 OH per nm²", "note": "1s of N in C4H12N (which has no bond to the surface), bonded to 2 H and 2 C; counted from free HNEt2's N bonded to H and 2 C; its sort is unchecked against measurements", "r²SCAN": 2.7, "HSE06": 2.79, "PBEsol": 2.58}, {"member": "α-cristobalite SiO₂(101) with 4.9 single silanols per nm²", "note": "1s of N in C4H12N (which has no bond to the surface), bonded to 2 H and 2 C; counted from free HNEt2's N bonded to H and 2 C; its sort is unchecked against measurements", "r²SCAN": 2.29, "HSE06": 2.36, "PBEsol": 2.19}], "agreement": {"margin": 0.1, "all methods": {"on_each_member's_sign": {"agree": 2, "disagree": 0}, "on_each_pair's_order": {"agree": 1, "disagree": 0}}, "HSE06 against r²SCAN": {"on_each_member's_sign": {"agree": 2, "disagree": 0}, "on_each_pair's_order": {"agree": 1, "disagree": 0}, "mean_difference": 0.08, "mean_absolute_difference_as_percent_of_the_mean_size": 3.2, "mean_absolute_difference_in_changes_between_members_as_percent_of_their_mean_size": 4.9}, "PBEsol against r²SCAN": {"on_each_member's_sign": {"agree": 2, "disagree": 0}, "on_each_pair's_order": {"agree": 1, "disagree": 0}, "mean_difference": -0.11, "mean_absolute_difference_as_percent_of_the_mean_size": 4.4, "mean_absolute_difference_in_changes_between_members_as_percent_of_their_mean_size": 4.9}}}, {"quantity": "C 1s binding energy from the clean face's vacuum level, in eV", "methods_and_checks": ["Plane-wave PAW DFT in VASP 6.6.1, as the difference of total energies with and without a core hole, corrected on a surface for the hole's periodic images. Each functional takes the same structure, which r²SCAN+rVV10 in our DFT code relaxed, mostly from a learned potential's proposal. Each element's binding energies are tied to one measured line, so the functionals' agreement on their size shows little, and it's their changes between members that test them. The runs have a frozen core, and on our test molecules r²SCAN's 2p shifts of Al, Si, P and S were on average 6 to 7% larger than all-electron PySCF's, by up to 0.6 eV, and some metals' were off by as large a share or more. A small shift whose initial- and final-state parts nearly cancel can be off by a larger one. A member with unlike atoms of an element gives the sort that its note names. Unless the quantity names an element, that atom can be of another element from one member to the next, as the one that binds comes first. Outside metals each face has its own zero, its vacuum level, so a change of binding energy between faces includes that of their potentials, and spectra wouldn't show it as it stands. Members can differ in their site and coverage, and their own records have the known errors."], "members": [{"member": "amorphous SiO₂ with 4.1 OH per nm²", "note": "1s of C in C4H12N (which has no bond to the surface), bonded to 2 H, N and C; its sort is unchecked against measurements", "r²SCAN": 292.22, "HSE06": 292.29, "PBEsol": 292.17}, {"member": "α-cristobalite SiO₂(101) with 4.9 single silanols per nm²", "note": "1s of C in C4H12N (which has no bond to the surface), bonded to 2 H, N and C; its sort is unchecked against measurements", "r²SCAN": 292.02, "HSE06": 292.08, "PBEsol": 291.98}], "agreement": {"margin": 0.1, "all methods": {"on_each_member's_sign": {"agree": 2, "disagree": 0}, "on_each_pair's_order": {"agree": 1, "disagree": 0}}, "HSE06 against r²SCAN": {"on_each_member's_sign": {"agree": 2, "disagree": 0}, "on_each_pair's_order": {"agree": 1, "disagree": 0}, "mean_difference": 0.065, "mean_absolute_difference_as_percent_of_the_mean_size": 0.0, "mean_absolute_difference_in_changes_between_members_as_percent_of_their_mean_size": 5.0}, "PBEsol against r²SCAN": {"on_each_member's_sign": {"agree": 2, "disagree": 0}, "on_each_pair's_order": {"agree": 1, "disagree": 0}, "mean_difference": -0.045, "mean_absolute_difference_as_percent_of_the_mean_size": 0.0, "mean_absolute_difference_in_changes_between_members_as_percent_of_their_mean_size": 5.0}}}, {"quantity": "shift from free HNEt2's C bonded to 2 H, N and C, in eV", "methods_and_checks": ["Plane-wave PAW DFT in VASP 6.6.1, as the difference of total energies with and without a core hole, corrected on a surface for the hole's periodic images. Each functional takes the same structure, which r²SCAN+rVV10 in our DFT code relaxed, mostly from a learned potential's proposal. Each element's binding energies are tied to one measured line, so the functionals' agreement on their size shows little, and it's their changes between members that test them. The runs have a frozen core, and on our test molecules r²SCAN's 2p shifts of Al, Si, P and S were on average 6 to 7% larger than all-electron PySCF's, by up to 0.6 eV, and some metals' were off by as large a share or more. A small shift whose initial- and final-state parts nearly cancel can be off by a larger one. A member with unlike atoms of an element gives the sort that its note names. Unless the quantity names an element, that atom can be of another element from one member to the next, as the one that binds comes first. Outside metals each face has its own zero, its vacuum level, so a change of binding energy between faces includes that of their potentials, and spectra wouldn't show it as it stands. Members can differ in their site and coverage, and their own records have the known errors."], "members": [{"member": "amorphous SiO₂ with 4.1 OH per nm²", "note": "1s of C in C4H12N (which has no bond to the surface), bonded to 2 H, N and C; counted from free HNEt2's C bonded to 2 H, N and C; its sort is unchecked against measurements", "r²SCAN": 0.98, "HSE06": 1.02, "PBEsol": 0.88}, {"member": "α-cristobalite SiO₂(101) with 4.9 single silanols per nm²", "note": "1s of C in C4H12N (which has no bond to the surface), bonded to 2 H, N and C; counted from free HNEt2's C bonded to 2 H, N and C; its sort is unchecked against measurements", "r²SCAN": 0.77, "HSE06": 0.81, "PBEsol": 0.69}], "agreement": {"margin": 0.1, "all methods": {"on_each_member's_sign": {"agree": 2, "disagree": 0}, "on_each_pair's_order": {"agree": 1, "disagree": 0}}, "HSE06 against r²SCAN": {"on_each_member's_sign": {"agree": 2, "disagree": 0}, "on_each_pair's_order": {"agree": 1, "disagree": 0}, "mean_difference": 0.04, "mean_absolute_difference_as_percent_of_the_mean_size": 4.6, "mean_absolute_difference_in_changes_between_members_as_percent_of_their_mean_size": 0.0}, "PBEsol against r²SCAN": {"on_each_member's_sign": {"agree": 2, "disagree": 0}, "on_each_pair's_order": {"agree": 1, "disagree": 0}, "mean_difference": -0.09, "mean_absolute_difference_as_percent_of_the_mean_size": 10.3, "mean_absolute_difference_in_changes_between_members_as_percent_of_their_mean_size": 9.5}}}, {"quantity": "shift from free HNEt2's C bonded to 3 H and C, in eV", "methods_and_checks": ["Plane-wave PAW DFT in VASP 6.6.1, as the difference of total energies with and without a core hole, corrected on a surface for the hole's periodic images. Each functional takes the same structure, which r²SCAN+rVV10 in our DFT code relaxed, mostly from a learned potential's proposal. Each element's binding energies are tied to one measured line, so the functionals' agreement on their size shows little, and it's their changes between members that test them. The runs have a frozen core, and on our test molecules r²SCAN's 2p shifts of Al, Si, P and S were on average 6 to 7% larger than all-electron PySCF's, by up to 0.6 eV, and some metals' were off by as large a share or more. A small shift whose initial- and final-state parts nearly cancel can be off by a larger one. A member with unlike atoms of an element gives the sort that its note names. Unless the quantity names an element, that atom can be of another element from one member to the next, as the one that binds comes first. Outside metals each face has its own zero, its vacuum level, so a change of binding energy between faces includes that of their potentials, and spectra wouldn't show it as it stands. Members can differ in their site and coverage, and their own records have the known errors."], "members": [{"member": "amorphous SiO₂ with 4.1 OH per nm²", "note": "1s of C in C4H12N (which has no bond to the surface), bonded to 3 H and C; the mean of 1 at -0.16 and 1 at 0.77 in r²SCAN; counted from free HNEt2's C bonded to 3 H and C; its sort is unchecked against measurements", "r²SCAN": 0.31, "HSE06": 0.33, "PBEsol": 0.23}, {"member": "α-cristobalite SiO₂(101) with 4.9 single silanols per nm²", "note": "1s of C in C4H12N (which has no bond to the surface), bonded to 3 H and C; counted from free HNEt2's C bonded to 3 H and C; its sort is unchecked against measurements", "r²SCAN": 0.37, "HSE06": 0.39, "PBEsol": 0.3}], "agreement": {"margin": 0.1, "all methods": {"on_each_member's_sign": {"agree": 2, "disagree": 0}, "on_each_pair's_order": {"agree": 0, "disagree": 0, "too_close_to_tell": 1}}, "HSE06 against r²SCAN": {"on_each_member's_sign": {"agree": 2, "disagree": 0}, "on_each_pair's_order": {"agree": 0, "disagree": 0, "too_close_to_tell": 1}, "mean_difference": 0.02, "mean_absolute_difference_as_percent_of_the_mean_size": 5.9, "mean_absolute_difference_in_changes_between_members_as_percent_of_their_mean_size": null}, "PBEsol against r²SCAN": {"on_each_member's_sign": {"agree": 2, "disagree": 0}, "on_each_pair's_order": {"agree": 0, "disagree": 0, "too_close_to_tell": 1}, "mean_difference": -0.075, "mean_absolute_difference_as_percent_of_the_mean_size": 22.1, "mean_absolute_difference_in_changes_between_members_as_percent_of_their_mean_size": null}}}, {"quantity": "shift from the substrate's own line, of a surface atom that the species has changed, in eV", "methods_and_checks": ["Plane-wave PAW DFT in VASP 6.6.1, as the difference of total energies with and without a core hole, corrected on a surface for the hole's periodic images. Each functional takes the same structure, which r²SCAN+rVV10 in our DFT code relaxed, mostly from a learned potential's proposal. Each element's binding energies are tied to one measured line, so the functionals' agreement on their size shows little, and it's their changes between members that test them. The runs have a frozen core, and on our test molecules r²SCAN's 2p shifts of Al, Si, P and S were on average 6 to 7% larger than all-electron PySCF's, by up to 0.6 eV, and some metals' were off by as large a share or more. A small shift whose initial- and final-state parts nearly cancel can be off by a larger one. A member with unlike atoms of an element gives the sort that its note names. Unless the quantity names an element, that atom can be of another element from one member to the next, as the one that binds comes first. Outside metals each face has its own zero, its vacuum level, so a change of binding energy between faces includes that of their potentials, and spectra wouldn't show it as it stands. Members can differ in their site and coverage, and their own records have the known errors."], "members": [{"member": "amorphous SiO₂ with 4.1 OH per nm²", "note": "1s of surface O bonded to Si; its sort is unchecked against measurements", "r²SCAN": -2.05, "HSE06": -2.06, "PBEsol": -1.88}, {"member": "α-cristobalite SiO₂(101) with 4.9 single silanols per nm²", "note": "1s of surface O bonded to Si; its sort is unchecked against measurements", "r²SCAN": -2.24, "HSE06": -2.28, "PBEsol": -2.08}], "agreement": {"margin": 0.1, "all methods": {"on_each_member's_sign": {"agree": 2, "disagree": 0}, "on_each_pair's_order": {"agree": 1, "disagree": 0}}, "HSE06 against r²SCAN": {"on_each_member's_sign": {"agree": 2, "disagree": 0}, "on_each_pair's_order": {"agree": 1, "disagree": 0}, "mean_difference": -0.025, "mean_absolute_difference_as_percent_of_the_mean_size": 1.2, "mean_absolute_difference_in_changes_between_members_as_percent_of_their_mean_size": 15.8}, "PBEsol against r²SCAN": {"on_each_member's_sign": {"agree": 2, "disagree": 0}, "on_each_pair's_order": {"agree": 1, "disagree": 0}, "mean_difference": 0.165, "mean_absolute_difference_as_percent_of_the_mean_size": 7.7, "mean_absolute_difference_in_changes_between_members_as_percent_of_their_mean_size": 5.3}}}]}